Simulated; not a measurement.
{"material": "amorphous Ge₆Te₆₀Se₃₄", "family": "selector and phase-change alloys", "design": {"base": "Te", "second": "Se", "second_percent": 34, "third": "Ge", "third_percent": 6, "fourth": null, "fourth_percent": 0}, "nominal_atomic_percent": {"Ge": 6.0, "Se": 34.0, "Te": 60.0}, "method": "One cell of this glass. A learned potential (a NEP) made a melt of about 100 atoms at 1400 K. The DFT code then cooled it on r²SCAN+rVV10's own forces, from 1200 to 300 K at 14 K/ps under 0.3 GPa, at Γ, with large-core PAW datasets, a cutoff of 300 eV, a smearing of 0.15 eV, steps of 10 fs and a loose convergence of the electrons. It then relaxed the atoms and the volume at 0 K, with its usual datasets. One cell's values scatter about the glass's. The load was chosen to bring six trial glasses near their measured densities when a learned potential cooled them. So fast a quench leaves more disorder than a real glass has, and the composition may really crystallise or unmix. The DFT code calculated the cells in r²SCAN+rVV10 at Γ, without spin. A cell counts as relaxed if no force is over 0.15 eV/Å. A learned potential proposes how the ions follow a strain or a field, and directions in which it slides are pinned. That can leave one cell's modulus a fifth too high. The moduli are Voigt's averages, an upper bound. Neighbours are counted within 0.4 Å of the sum of their covalent radii but not across four-membered rings, and their means are over the atoms. The mean bond length averages each kind of bond's median. The formation energy is from the elements' crystals, in the same build and at the same cutoff but on their own k-meshes, with no correction. The electrons' responses are plain r²SCAN's. ε∞ and the Born charges are by perturbation theory, on a shifted 2×2×2 mesh. The spectrum is the DFT code's, of independent electrons on a 2×2×2 mesh, with the empty bands raised by HSE06's shift. Tauc's line is fitted where α is 100,000 to 400,000 per cm. The index is at 1550 nm, from that spectrum alone. The index leaves out the defects' absorption, below the Tauc gap or under 0.25 eV in r²SCAN. From that cut up to the foot of the range of Tauc's fit, or to 0.2 eV above the cut if that is higher, ε₂ is capped by a curve of Tauc's form, (1 − cut/E)², which is scaled to meet the spectrum there, so that ε₂ falls to zero with no step. That shape is a choice. The cut, and the share of ε₂ that the cap keeps, are the whole glass's. A nearly gapless cell's index can be a fifth from the others'. In plain r²SCAN this cell's gap is 0.79 eV at Γ, but 0.45 eV on the spectrum's mesh, so a gap at Γ overstates its band gap.", "check_against_measurements": "None of these values has been checked against measurements.", "atoms_in_the_cell": {"Ge": 6, "Se": 34, "Te": 60}, "density_g_per_cm3": 5.163, "youngs_modulus_gpa": null, "mean_coordination": 2.24, "mean_bond_length_angstrom": 2.626, "formation_energy_ev_per_atom": 0.047, "static_dielectric_constant": 21.023, "refractive_index": 3.669, "tauc_gap_ev": 0.897, "bulk_modulus_gpa": null, "shear_modulus_gpa": null, "electronic_dielectric_constant": 12.801, "hse06_gap_between_levels_at_gamma_ev": 1.096, "failures": [], "structure_relaxed_by_dft": {"cubic_cell_side_angstrom": 15.134, "positions_angstrom": {"Ge": [[4.535, 8.156, 1.245], [7.669, 6.353, 0.005], [1.982, 9.917, 3.147], [12.815, 5.521, 8.143], [4.359, 4.568, 0.622], [0.079, 5.459, 5.488]], "Se": [[2.429, 4.822, 14.338], [12.174, 4.27, 10.089], [13.759, 7.277, 4.843], [8.469, 5.683, 2.107], [0.039, 11.03, 11.443], [11.548, 13.91, 11.311], [4.46, 6.093, 2.428], [2.371, 14.485, 11.784], [9.798, 9.639, 9.012], [0.494, 3.671, 10.338], [8.557, 0.729, 2.195], [7.972, 6.489, 9.338], [6.073, 4.89, 14.097], [6.517, 10.08, 7.086], [5.854, 9.568, 10.407], [0.146, 14.585, 6.5], [4.341, 9.836, 2.946], [9.303, 10.745, 1.727], [1.218, 12.182, 3.053], [0.641, 1.2, 0.305], [6.158, 12.381, 12.466], [9.249, 2.56, 7.843], [0.643, 7.162, 10.27], [10.781, 6.263, 7.15], [12.848, 14.761, 3.755], [2.804, 3.442, 10.834], [11.245, 13.144, 7.984], [13.914, 3.913, 6.764], [3.95, 3.208, 4.852], [9.56, 6.181, 13.621], [1.016, 8.264, 1.681], [11.841, 0.341, 14.861], [0.866, 4.286, 3.641], [0.115, 13.203, 14.673]], "Te": [[11.627, 9.044, 12.231], [14.896, 12.551, 7.919], [14.328, 10.977, 13.938], [0.088, 1.507, 9.025], [15.01, 14.644, 10.891], [4.982, 12.765, 9.005], [7.228, 6.476, 5.599], [5.143, 7.983, 6.51], [8.685, 13.349, 11.801], [14.73, 7.751, 12.567], [6.472, 2.783, 5.043], [1.334, 9.221, 5.59], [7.793, 0.623, 13.259], [6.289, 0.051, 5.323], [13.916, 7.807, 8.664], [2.598, 2.512, 13.192], [9.936, 2.491, 3.584], [6.69, 13.035, 1.348], [3.422, 8.641, 10.229], [8.691, 13.12, 8.338], [14.936, 5.142, 0.83], [4.44, 2.131, 1.611], [14.368, 1.867, 4.016], [7.178, 2.319, 0.783], [10.436, 9.234, 6.644], [10.205, 3.82, 14.398], [3.574, 12.389, 6.579], [13.941, 5.233, 13.316], [12.142, 0.929, 12.407], [8.036, 7.999, 3.411], [11.865, 8.119, 0.545], [5.852, 5.14, 8.748], [7.132, 7.61, 11.434], [2.123, 6.124, 7.032], [9.057, 9.881, 12.92], [9.605, 11.965, 5.866], [1.243, 0.55, 2.811], [12.207, 5.59, 1.65], [3.961, 15.133, 9.898], [5.426, 14.089, 14.163], [4.865, 14.18, 3.141], [13.301, 9.928, 2.002], [2.92, 3.496, 7.194], [2.297, 12.724, 0.798], [9.46, 12.159, 14.535], [6.294, 3.196, 10.653], [11.581, 5.966, 4.575], [11.605, 2.119, 8.834], [7.537, 1.188, 9.122], [14.216, 10.775, 5.927], [11.768, 10.924, 10.043], [2.792, 14.915, 6.095], [2.542, 11.183, 11.188], [2.522, 8.441, 14.773], [6.689, 8.779, 15.003], [10.984, 0.538, 5.191], [7.198, 10.797, 4.669], [11.232, 11.579, 3.059], [13.531, 2.29, 0.358], [9.613, 2.473, 12.001]]}}, "notes_on_the_results": {"why_null": "Values of youngs_modulus_gpa, bulk_modulus_gpa and shear_modulus_gpa that aren't known to be sound are left out."}, "run_times": ["melt and quench on a learned NEP in LAMMPS, and an anneal on PET-MAD-S 1.6, of which only 4 hot melts are used here, 6 runs (100 atoms): 619 to 651 s each on 4 vCPUs (Intel Xeon).", "r²SCAN+rVV10 dynamics in the DFT code, for one of a quench's four stages, 16 runs (100 atoms): 173 to 303 s each on one H100.", "r²SCAN+rVV10 relaxation, 4 runs (100 atoms): 207 to 440 s each on 8 vCPUs (AMD EPYC, Intel Xeon).", "r²SCAN optical spectrum and HSE06 levels in the DFT code, 4 runs (100 atoms): 155 to 538 s each on 16 vCPUs (AMD EPYC, Intel Xeon).", "r²SCAN+rVV10 elastic constants in the DFT code, with the ions' moves proposed by the learned potential PET-MAD-S 1.6, 4 runs (100 atoms): 291 to 492 s each on 16 vCPUs (AMD EPYC, Intel Xeon).", "r²SCAN response to a field in the DFT code, 3 runs (100 atoms): 35 to 41 s each on one H100.", "r²SCAN+rVV10 force constants in the DFT code, along moves proposed by the learned potential PET-MAD-S 1.6, 3 runs (100 atoms): 178 to 332 s each on 16 vCPUs (AMD EPYC, Intel Xeon)."]}